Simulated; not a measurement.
{"formula": "HfTiO4", "space_group": "Cmmm", "property": "Seebeck coefficient against doping and temperature", "of": {"carriers": "holes"}, "method": {"name": "Boltzmann equation at a constant relaxation time, on HSE06's bands with spin–orbit coupling, as our own script fitted them to its levels and r²SCAN's", "program": "The DFT code and BoltzTraP2 26.3.1", "known_error": "In our only tests with gaps over 1 eV in r²SCAN, on three oxides and TiCoSb, whose gaps reach 2.2 eV, it fell short of all 14 measured coefficients, typically by a third."}, "notes": ["BoltzTraP2 interpolated the bands from 250 k-points that symmetry leaves distinct, and misses further points near the edges by about 1 meV.", "Each mass is that of one parabolic band with as many holes and the same conductivity or Seebeck coefficient.", "The values without an axis are for grains of all orientations side by side.", "While one sign of carrier conducts, the coefficient depends on how the relaxation time changes with energy, and not on its length. The second set of values has scattering in proportion to the density of states, which in doped crystals missed measurements by more, nearly always falling short, and sometimes had the wrong sign.", "Doping only moves the Fermi level in the static crystal's bands, which is crude at 10²¹ per cm³. Phonon drag and polarons are left out, and whether the crystal can be so doped or so heated isn't calculated.", "The remaining notes are on the crystal's structure and ground state.", "The gap in r²SCAN is typically 20 to 30% too narrow, by our tests."], "caution": "Some of these results are doubtful; see the notes after them.", "values": {"net_doping_per_cm3": [1e+18, 1e+19, 1e+20, 1e+21], "seebeck_coefficient_microvolt_per_K": {"300 K": [578, 380, 190, 55], "600 K": [665, 467, 272, 105], "900 K": [722, 523, 327, 152]}, "seebeck_coefficient_with_scattering_by_density_of_states_microvolt_per_K": {"300 K": [532, 335, 152, 32], "600 K": [618, 420, 226, 64], "900 K": [666, 467, 271, 93]}, "seebeck_coefficient_by_axis_microvolt_per_K": {"a": {"300 K": [578, 381, 191, 54], "600 K": [664, 466, 271, 103], "900 K": [720, 522, 326, 150]}, "b": {"300 K": [576, 379, 189, 54], "600 K": [664, 466, 271, 105], "900 K": [721, 523, 327, 153]}, "c": {"300 K": [578, 381, 191, 56], "600 K": [666, 468, 274, 106], "900 K": [723, 525, 329, 154]}}, "conductivity_over_relaxation_time_1e18_per_ohm_m_s": {"300 K": [0.015, 0.15, 1.5, 14], "600 K": [0.015, 0.15, 1.4, 14], "900 K": [0.014, 0.14, 1.4, 13]}, "conductivity_over_relaxation_time_by_axis_1e18_per_ohm_m_s": {"a": {"300 K": [0.015, 0.15, 1.5, 14], "600 K": [0.015, 0.14, 1.4, 14], "900 K": [0.014, 0.14, 1.4, 13]}, "b": {"300 K": [0.016, 0.16, 1.6, 15], "600 K": [0.016, 0.16, 1.6, 15], "900 K": [0.015, 0.15, 1.5, 14]}, "c": {"300 K": [0.013, 0.13, 1.3, 13], "600 K": [0.013, 0.13, 1.3, 13], "900 K": [0.013, 0.13, 1.3, 12]}}, "fermi_level_below_the_valence_band_top_eV": {"300 K": [-0.11, -0.05, 0.02, 0.19], "600 K": [-0.27, -0.15, -0.02, 0.17], "900 K": [-0.46, -0.28, -0.09, 0.15]}, "conductivity_mass_in_electron_masses": {"300 K": [1.9, 1.9, 1.9, 2.0], "600 K": [1.9, 1.9, 1.9, 2.0], "900 K": [2.0, 2.0, 2.0, 2.1]}, "seebeck_mass_in_electron_masses": {"300 K": [1.9, 1.9, 1.9, 1.8], "600 K": [1.9, 1.9, 1.9, 1.9], "900 K": [1.9, 2.0, 2.0, 2.1]}, "highest_power_factor_over_relaxation_time_1e10_W_per_m_K2_s": {"300 K": 5.8, "600 K": 16, "900 K": 31}, "doping_at_that_power_factor_per_cm3": {"300 K": 2e+20, "600 K": 6e+20, "900 K": 1e+21}, "seebeck_coefficient_at_that_power_factor_microvolt_per_K": {"300 K": 137, "600 K": 135, "900 K": 152}, "gap_of_these_bands_eV": 3.74}, "structure": {"cell": {"a": 6.633, "b": 6.692, "c": 3.101}, "sites": [["Hf", "2a", 0, 0, 0], ["Ti", "2c", 0.5, 0, 0.5], ["O", "4h", 0.205, 0, 0.5], ["O", "4i", 0, 0.3129, 0]], "relaxed_in": "r²SCAN", "starting_structure": "a calculated one from the Alexandria database"}, "ground_state": {"method": "r²SCAN", "program": "dft", "energy_above_hull_meV_per_atom": 61, "magnetic_order": "none"}, "notes_on_the_results": {"notes": ["The bands are r²SCAN's, corrected by a fit to HSE06's own levels at 67 k-points. Near the edges the fit misses a point that is left out of it by about 5 meV, on average.", "The bands have a gap of 3.74 eV, against a gap of 2.54 eV in r²SCAN with spin–orbit coupling.", "Within 0.3 eV of their top, the valence bands have maxima at Γ (one valley).", "The highest power factor is sought among the dopings of 10¹⁷ to 10²¹ per cm³ that give the coefficient the carriers' own sign, and leave the Fermi level within 0.5 eV of the gap. At 900 K it is still rising at one of those limits.", "The remaining notes are on the crystal's structure and ground state.", "Another structure of this formula, one from the Materials Project in space group P1, lies 32 meV per atom below the crystal."]}, "run_times": {"this_property": ["r²SCAN+SOC single point with band energies, 2 runs (6 atoms, 128 k-points): 10 s (bands at 97 k-points) and 10 s (bands at 157 k-points) on 16 vCPUs (AMD EPYC).", "r²SCAN+SOC single point with band energies, 3 runs (6 atoms, 128 k-points): from 9 s (bands at 19 k-points) to 9 s (bands at 9 k-points) on 4 vCPUs (AMD EPYC), summing to 27 s.", "Gaussian-process model of a hybrid's correction to the bands, 3 runs: 1 to 2 s each on 4 vCPUs (Intel Xeon), summing to 4 s.", "HSE06+SOC single point with band energies, 2 runs (6 atoms, 64 k-points, light settings): 27 s (bands at 28 k-points) and 35 s (bands at 20 k-points) on 16 vCPUs.", "BoltzTraP2, band interpolation and Boltzmann transport (6 atoms, 7 bands, 250 irreducible k-points): 8 s on 4 vCPUs (Intel Xeon).", "BoltzTraP2, band interpolation and search for valleys (6 atoms, 7 bands, 250 irreducible k-points): 3 s on 4 vCPUs (Intel Xeon).", "Together these used 25 vCPU-minutes."]}}